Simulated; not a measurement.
{"formula": "Cd2Sn2SbP3", "space_group": "C2", "property": "point defect", "of": {"defect": "Nb on Sn's site"}, "method": {"name": "HSE06 supercell at one k-point, with the atoms held where r²SCAN+rVV10 left them after a search in PBEsol, and corrected for its size", "program": "VASP 6.6.1, with our DFT code for the band gap and the permittivities, and pydefect 0.10.1 for the correction"}, "notes": ["Where Nb has a partly filled d or f shell, its levels are less sure, since its structures and spins come from semilocal functionals, and a hybrid too can misplace such a shell.", "Only the nearest neighbours are listed, so longer bonds may be left out."], "caution": "Some of these results are doubtful; see the notes after them.", "structure": {"cell": {"a": 13.273, "b": 6.029, "c": 6.097, "beta": 116.65}, "sites": [["Cd", "4c", 0.1358, 0, 0.8632], ["Sn", "4c", 0.1286, 0.5332, 0.3909], ["Sb", "2a", 0, 0.2603, 0], ["P", "2b", 0, 0.7672, 0.5], ["P", "4c", 0.2505, 0.2739, 0.7393]], "relaxed_in": "r²SCAN+rVV10", "starting_structure": "a calculated one from the Open Quantum Materials Database"}, "values": {"host_band_gap_eV": 0.8, "stable_charges": [1, 0], "transition_levels": [{"charges": "+1/0", "above_valence_band_eV": 0.32, "below_conduction_band_eV": 0.48}]}, "ground_state": {"method": "r²SCAN+rVV10", "program": "our DFT code", "energy_above_hull_meV_per_atom": 25, "magnetic_order": "none"}, "notes_on_the_results": {"notes": ["Charges from +1 to −3 were calculated, in a supercell of 48 atoms whose images lie 11.3 Å apart. There, at one mean-value k-point, away from Γ, VASP relaxed 20 defect structures with PBEsol, and then, with r²SCAN+rVV10, the best at each charge that the defect held. A relaxation stops, often at its first step in the second functional, once it is predicted to gain under 4 meV more in the first or 8 meV in the second, and that gain is counted. One that runs out of steps may have up to 50 meV left. The size correction (after Kumagai and Oba) uses a static permittivity of 13.3 to 14.7 by axis, from our DFT code's perturbation theory with r²SCAN. That functional gives this crystal a direct gap of only 0.48 eV, so the permittivity is a rough one, from a coarse k-mesh that avoids the points of high symmetry.", "VASP then ran HSE06 on four of the defect's structures and on the perfect cell, with the atoms held. Those are the states that were stable in r²SCAN or might become so, with any other spin that lay lowest in PBEsol but that neither of the two could hold, and the hybrid hasn't tested any other charge. The valence-band top is the perfect cell's highest level, moved by r²SCAN's step from its k-point to the true top, and the gap of 0.8 eV is HSE06's by our DFT code. These values leave out spin–orbit coupling, which narrows the ground state's gap by 0.05 eV.", "As the Fermi level rises through the gap, the defect's charge goes from +1 to 0. (+1/0) lies 0.32 eV above the valence-band top and 0.48 eV below the conduction-band bottom. No negative state was found to be stable in the gap (though the crossing (0/−1) lies only 0.23 eV inside the conduction band).", "Counting from the valence-band top, the study from r²SCAN+rVV10's energies, in the same gap, has (+1/0) at 0.42 eV.", "At a charge of +1, it has 3 P at 2.41 Å and 1 Sb at 2.69 Å, where Sn had 3 P at 2.54 Å and 1 Sb at 2.77 Å. At a charge of 0, with one unpaired electron and 79% of the atoms' spin on one Nb, it has 3 P at 2.43 Å and 1 Sb at 2.71 Å, where Sn had 3 P at 2.54 Å and 1 Sb at 2.77 Å.", "The remaining notes are on the crystal's structure and ground state.", "In r²SCAN+rVV10, a gap as narrow as this crystal's is often half the real one, or less."], "on_the_method": {"known_error": "Twenty donors' levels were 0.13 eV from measured ones on average, but the eight deeper than 0.1 eV were 0.3 off and the worst 1.2."}}, "run_times": {"this_property": ["Our DFT code, r²SCAN single point, 2 runs (8 atoms): 21 s (50 k-points) and 29 s (200 k-points) on 4 vCPUs.", "Our DFT code, r²SCAN single point with band energies, 2 runs (8 atoms, 120 k-points): 11 s (bands at 5 k-points) and 71 s (bands at 180 k-points) on 4 vCPUs.", "Our DFT code, HSE06 single point with band energies (8 atoms, 75 k-points, bands at 1 k-point): 83 s on 16 vCPUs (AMD EPYC).", "Our DFT code, r²SCAN single point with band energies (8 atoms, 5×5×5 k-mesh, bands at 4 k-points): 10 s on 4 vCPUs (AMD EPYC 9R45).", "Our DFT code, r²SCAN DFPT permittivity and Born charges with their ground state (8 atoms, 48 k-points): 8.2 min on 4 vCPUs (Intel Xeon Platinum 8488C).", "Our DFT code, r²SCAN DFPT Γ-point phonons with their ground state (8 atoms, 48 k-points): 40 min on 4 vCPUs (Intel Xeon 6975P-C).", "pydefect, finite-size charge corrections, 32 runs: 2 to 3 s each on 4 vCPUs (AMD EPYC), summing to 66 s.", "Its runs, timed or not, include those on the perfect crystal, and the semilocal search for the defect's structures."]}}